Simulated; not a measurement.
{"formula": "Zn2GeSiP4", "space_group": "I-4", "property": "point defect", "of": {"defect": "As on Si's site"}, "method": {"name": "HSE06 supercell at one k-point, with the atoms held where r²SCAN left them after a search in PBEsol, and corrected for its size", "program": "VASP 6.6.1, with our DFT code for the band gap and the permittivities, and pydefect 0.10.1 for the correction"}, "notes": ["Charges from +1 to −1 were calculated, in a supercell of 48 atoms whose images lie 10.1 Å apart. There, at one mean-value k-point, away from Γ, VASP relaxed eleven defect structures with PBEsol, and then, with r²SCAN, the best at each charge that the defect held. A relaxation stops, often at its first step in the second functional, once it is predicted to gain under 4 meV more in the first or 8 meV in the second, and that gain is counted. One that runs out of steps may have up to 50 meV left. The size correction (after Kumagai and Oba) uses a static permittivity of 11.7 to 11.9 by axis.", "Only the nearest neighbours are listed, so longer bonds may be left out.", "The remaining notes are on the crystal's structure and ground state.", "The gap in r²SCAN is typically 20 to 30% too narrow, by our tests."], "caution": "Some of these results are doubtful; see the notes after them.", "structure": {"cell": {"a": 5.413, "c": 10.595}, "sites": [["Zn", "2a", 0, 0, 0], ["Zn", "2c", 0, 0.5, 0.25], ["Ge", "2b", 0, 0, 0.5], ["Si", "2d", 0, 0.5, 0.75], ["P", "8g", 0.2395, 0.2563, 0.6277]], "relaxed_in": "r²SCAN", "starting_structure": "a calculated one from the Open Quantum Materials Database"}, "values": {"host_band_gap_eV": 1.89, "stable_charges": [1, 0, -1], "transition_levels": [{"charges": "+1/0", "above_valence_band_eV": 1.52, "below_conduction_band_eV": 0.37}, {"charges": "0/-1", "above_valence_band_eV": 1.87, "below_conduction_band_eV": 0.01}]}, "ground_state": {"method": "r²SCAN", "program": "our DFT code", "energy_above_hull_meV_per_atom": 0, "magnetic_order": "none"}, "notes_on_the_results": {"notes": ["VASP then ran HSE06 on three of the defect's structures and on the perfect cell, with the atoms held. Those are the states that were stable in r²SCAN or might become so, and the hybrid hasn't tested any other charge. The valence-band top is the perfect cell's highest level, moved by r²SCAN's step from its k-point to the true top, and the gap of 1.9 eV is HSE06's by our DFT code.", "As the Fermi level rises through the gap, the defect's charge goes from +1 to 0, then −1. (+1/0) lies 1.52 eV above the valence-band top and 0.37 eV below the conduction-band bottom. (0/−1) lies 1.87 eV above the valence-band top and 0.01 eV below the conduction-band bottom.", "Counting from the valence-band top, the study from r²SCAN's energies, in the same gap, has (+1/0) at 1.38 eV; (0/−1) at 1.80 eV.", "At a charge of +1, it has 4 P at 2.33 Å, where Si had 4 P at 2.26 Å. At a charge of 0, with one unpaired electron and 80% of the atoms' spin on four P and one As, it has 4 P at 2.40 Å, where Si had 4 P at 2.26 Å. At a charge of −1, it has 4 P at 2.40 to 2.48 Å, where Si had 4 P at 2.26 Å.", "The level (0/−1) lies so near the conduction-band bottom that the charge −1 may not be stable."], "on_the_method": {"known_error": "Twenty donors' levels were 0.13 eV from measured ones on average, but the eight deeper than 0.1 eV were 0.3 off and the worst 1.2."}}, "run_times": {"this_property": ["Our DFT code, r²SCAN single point (8 atoms, 75 k-points): 7 s on 4 vCPUs (AMD EPYC).", "Our DFT code, HSE06 single point with band energies, 2 runs (8 atoms, 5×5×5 k-mesh): 62 s (bands at 1 k-point) and 91 s (bands at 3 k-points) on 16 vCPUs (AMD EPYC).", "Our DFT code, r²SCAN single point with band energies (8 atoms, 128 k-points, bands at 4 k-points): 10 s on 4 vCPUs (AMD EPYC).", "Our DFT code, r²SCAN DFPT Γ-point phonons, permittivity and Born charges with their ground state (8 atoms, 5×5×5 k-mesh, further k-points of its own for the field's response): 27 s on 16 vCPUs (AMD EPYC).", "pydefect, finite-size charge corrections, 17 runs: 2 to 3 s each on 4 vCPUs, summing to 37 s.", "Its runs, timed or not, include those on the perfect crystal, and the semilocal search for the defect's structures."]}}